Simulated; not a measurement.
{"formula": "Ba6N3H2I", "space_group": "P-3m1", "property": "band gap", "method": {"name": "HSE06, without phonons or spin–orbit coupling, but for the values that name the coupling", "program": "dft", "known_error": "In our tests on 150 semiconductors to which it gave 1 to 4 eV, HSE06 missed the measured gap by 0.3 eV on average, and was up to about 1 eV too narrow in ionic ones."}, "notes": ["The change that spin–orbit coupling makes to the gap is from HSE06 made self-consistent with it."], "structure": {"cell": {"a": 4.056, "c": 21.941}, "sites": [["Ba", "2c", 0, 0, 0.2401], ["Ba", "2d", "1/3", "2/3", 0.0675], ["Ba", "2d", "1/3", "2/3", 0.6252], ["N", "1a", 0, 0, 0], ["N", "2d", "1/3", "2/3", 0.3079], ["H", "2d", "1/3", "2/3", 0.8461], ["I", "1b", 0, 0, 0.5]], "relaxed_in": "r²SCAN+rVV10", "starting_structure": "a calculated one, made by putting other elements into a structure from the Materials Project or the Crystallography Open Database and relaxing it with the learned potential PET-OMat"}, "values": {"band_gap_eV": 1.96, "gap_type": "direct", "valence_top_at": "M", "conduction_bottom_at": "M", "least_direct_gap_eV": 1.96, "band_gap_with_spin_orbit_eV": 1.95, "least_direct_gap_with_spin_orbit_eV": 1.95}, "ground_state": {"method": "r²SCAN+rVV10", "program": "dft", "energy_above_hull_meV_per_atom": 19, "band_gap_eV": 1.28, "band_gap_with_spin_orbit_eV": 1.27, "magnetic_order": "none"}, "run_times": {"this_property": ["HSE06 single point with band energies (12 atoms, 98 k-points, bands at 4 k-points): 61 s on 16 vCPUs (Intel Xeon).", "HSE06 single point (12 atoms, 16 k-points): 6 s on 16 vCPUs (Intel Xeon).", "HSE06+SOC single point (12 atoms, 16 k-points): 73 s on 16 vCPUs (Intel Xeon).", "Together these used 37 vCPU-minutes."]}}